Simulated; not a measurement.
{"formula": "Zr2CS", "space_group": "P6_3/mmc", "property": "Bader charges", "method": {"name": "r²SCAN, with Bader's analysis of the density", "program": "our DFT code", "known_error": "In our tests on over 100 crystals, our DFT code's and VASP's mean charges of an element differed by 0.01 e in the median, and by about 0.3 e at most, in perchlorates, where our DFT code's match a calculation with all the electrons."}, "notes": ["A Bader charge is not an oxidation state: in a salt it's usually smaller, and in an alloy it also counts how the atoms share the space.", "Our own script averages the atoms' charges, and gives any maximum of the density on a bond between two like atoms of a non-metal or metalloid to those atoms.", "Electrons between the atoms, as in an electride, count as an atom's unless the density has a maximum there."], "structure": {"cell": {"a": 3.429, "c": 12.187}, "sites": [["Zr", "4f", "1/3", "2/3", 0.6003], ["C", "2a", 0, 0, 0], ["S", "2c", "1/3", "2/3", 0.25]], "relaxed_in": "r²SCAN", "starting_structure": "a measured one from the Crystallography Open Database"}, "values": {"mean_charges_e": {"Zr": 1.81, "C": -2.21, "S": -1.41}, "mean_basin_volumes_Å3": {"Zr": 12.7, "C": 15.1, "S": 21.5}}, "ground_state": {"method": "r²SCAN", "program": "our DFT code", "energy_above_hull_meV_per_atom": 0, "magnetic_order": "none"}, "run_times": {"this_property": ["Our DFT code, r²SCAN single point with Bader charges (8 atoms, 784 k-points): 7 s on 4 vCPUs (AMD EPYC)."]}}